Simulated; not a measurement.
{"formula": "Ba2HgS5", "space_group": "Pnma", "property": "electric field gradients and quadrupole couplings", "method": {"name": "r²SCAN+rVV10", "program": "dft", "known_error": "These runs use's own PAW data, which differ from the ground state's."}, "notes": ["The gradients are for atoms at rest. Vzz is the tensor's principal value of largest size. A coupling is the size of eQVzz/h, for the isotope's tabulated quadrupole moment Q (Stone, IAEA, INDC(NDS)-0833, 2021). A site's number counts its element's sites in the structure's order.", "Spin–orbit coupling is left out, which can move the gradients at and beside Hg. In our tests it moved some heavy elements' by next to nothing, and Bi's in Bi₂Se₃ by over half.", "We haven't compared a gradient at Hg with measurement, so the known error doesn't cover it.", "The remaining notes are on the crystal's structure and ground state.", "The gap in r²SCAN+rVV10 is typically 20 to 30% too narrow, by our tests."], "values": {"sites": {"Ba": {"Vzz_1e21_V_per_m2": -4.96, "asymmetry": 0.5, "isotope": "137Ba", "quadrupole_coupling_size_MHz": 28.3, "highest_NQR_line_MHz": 14.7}, "Hg": {"Vzz_1e21_V_per_m2": -69.5, "asymmetry": 0.06, "Vzz_axis": "towards a neighbouring S", "isotope": "201Hg", "quadrupole_coupling_size_MHz": 651, "highest_NQR_line_MHz": 325}, "S1": {"Vzz_1e21_V_per_m2": 14.5, "asymmetry": 0.04, "isotope": "33S", "quadrupole_coupling_size_MHz": 24.3, "highest_NQR_line_MHz": 12.1}, "S2": {"Vzz_1e21_V_per_m2": 14.3, "asymmetry": 0.04, "isotope": "33S", "quadrupole_coupling_size_MHz": 24.0, "highest_NQR_line_MHz": 12.0}, "S3": {"Vzz_1e21_V_per_m2": -25.9, "asymmetry": 0.58, "isotope": "33S", "quadrupole_coupling_size_MHz": 43.4, "highest_NQR_line_MHz": 22.9}, "S4": {"Vzz_1e21_V_per_m2": 27.2, "asymmetry": 0.1, "isotope": "33S", "quadrupole_coupling_size_MHz": 45.6, "highest_NQR_line_MHz": 22.8}}}, "structure": {"cell": {"a": 12.203, "b": 8.611, "c": 8.334}, "sites": [["Ba", "8d", 0.1878, 0.0067, 0.1431], ["Hg", "4c", 0.4915, 0.25, 0.9845], ["S", "4c", 0.1771, 0.25, 0.4448], ["S", "4c", 0.3056, 0.25, 0.9097], ["S", "4c", 0.4725, 0.25, 0.4296], ["S", "8d", 0.068, 0.5499, 0.8024]], "relaxed_in": "r²SCAN+rVV10", "starting_structure": "a measured one from the Crystallography Open Database"}, "ground_state": {"method": "r²SCAN+rVV10", "program": "dft", "energy_above_hull_meV_per_atom": 0, "magnetic_order": "none"}, "notes_on_the_results": {"notes": ["Among the atoms of Hg, Vzz lies along 2 different directions."]}, "run_times": {"this_property": ["r²SCAN+rVV10 single point with electric field gradients (32 atoms, 75 k-points): 59 s on 4 vCPUs (Intel Xeon)."]}}